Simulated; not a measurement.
{"formula": "Ta2NbBe9", "space_group": "R-3m", "property": "relaxed structure and formation energy", "method": {"name": "r²SCAN", "program": "dft", "known_error": "On alloys and other crystals with few anions or none in our tests, it missed measured formation enthalpies by 0.05 eV per atom and volumes by 1.5% on average. Its competing phases and elements may have used any of our builds. Put on one zero, their energies agreed within 0.13 meV per atom in nine of ten, but about one magnetic run in fifty ended in another state."}, "notes": ["A learned potential took the relaxation's first steps, and DFT finished it. No distortion of lower symmetry was looked for, except any that an order of spins or orbitals brings, so the crystal may be unstable against one.", "The values with spin–orbit coupling rest on a further run, with no atom moved. All the others leave it out.", "The hull is built from a list of measured and predicted phases of these elements, in the same method. Most of those were relaxed by a learned potential and then loosely by DFT, which in a few left the potential's cell as it was.", "In our tests the cohesive energies of 22 transition metals missed by 0.4 eV per atom on average, and a compound carries its elements' errors in proportion.", "The states at the Fermi level are averaged over about 0.1 eV.", "A label such as Be1 counts that element's sites, in the structure's order.", "The formation energy is relative to bcc Ta, bcc Nb and hcp Be.", "Our list of phases has no other structure of this formula, so none was compared."], "values": {"formation_energy_eV_per_atom": -0.274, "energy_above_hull_meV_per_atom": 0, "cohesive_energy_eV_per_atom": 4.98, "band_gap_eV": 0.0, "states_at_fermi_level_per_eV_per_atom": 0.25, "unenhanced_sommerfeld_coefficient_mJ_per_K2_per_mol_of_atoms": 0.59, "density_g_per_cm3": 7.11, "volume_Å3_per_atom": 10.43, "magnetic_order": "none", "formation_energy_with_spin_orbit_eV_per_atom": -0.275, "band_gap_with_spin_orbit_eV": 0.0, "states_at_fermi_level_with_spin_orbit_per_eV_per_atom": 0.26, "dimensions_of_bonding": 3, "is_polar": false, "nearest_neighbours_Å": {"Be–Be": 2.15, "Ta–Be": 2.58, "Nb–Be": 2.63}, "neighbours": {"Ta": "12 Be (6 at 2.58, 3 at 2.67 and 3 at 2.69 Å), 3 Ta at 2.86 Å and 1 Nb at 2.93 Å", "Nb": "18 Be (6 at 2.63 and 12 at 2.85 Å) and 2 Ta at 2.93 Å", "Be1": "6 Be at 2.22 Å and 6 Ta at 2.69 Å [icosahedron]", "Be2": "9 Be (3 at 2.15, 3 at 2.16 and 3 at 2.63 Å) and 3 Nb at 2.63 Å", "Be3": "7 Be at 2.15 to 2.32 Å, 3 Ta (2 at 2.58 and 1 at 2.67 Å) and 2 Nb at 2.85 Å [icosahedron]"}, "lowest_mixture_of_other_formulas": [{"formula": "TaBe3", "space_group": "R-3m", "share_of_atoms": 0.667, "formation_energy_eV_per_atom": -0.264, "structure_is_from": "the Materials Project"}, {"formula": "NbBe3", "space_group": "R-3m", "share_of_atoms": 0.333, "formation_energy_eV_per_atom": -0.26, "structure_is_from": "the Materials Project"}], "energy_above_that_mixture_meV_per_atom": -11}, "structure": {"cell": {"a": 4.553, "c": 20.917}, "sites": [["Ta", "6c", 0, 0, 0.1399], ["Nb", "3a", 0, 0, 0], ["Be", "3b", 0, 0, 0.5], ["Be", "6c", 0, 0, 0.3345], ["Be", "18h", 0.1635, 0.8365, 0.2516]], "relaxed_in": "r²SCAN", "before_relaxation": {"source": "a calculated one from the Open Quantum Materials Database", "space_group": "R-3m", "cell": {"a": 4.559, "c": 20.96}, "sites": [["Ta", "6c", 0, 0, 0.14], ["Nb", "3a", 0, 0, 0], ["Be", "3b", 0, 0, 0.5], ["Be", "6c", 0, 0, 0.3345], ["Be", "18h", 0.1636, 0.8364, 0.2519]]}}, "notes_on_the_results": {"notes": ["The relaxed crystal is itself among the listed phases, one from OQMD.", "No lower state came from starting with parallel or opposed spins."]}, "run_times": {"relaxation_and_ground_state": ["The learned potential PET-MAD, first guess at the structure, which DFT may not use (12 atoms): 16 s on 4 vCPUs (AMD EPYC).", "r²SCAN single point, 5 runs (12 atoms): from 3 s (256 k-points, light settings) to 6 s (864 k-points) on 4 vCPUs (AMD EPYC), summing to 22 s.", "r²SCAN single point, 3 runs (24 atoms, 128 k-points, spin-polarised, light settings): 8 to 19 s each on 16 vCPUs (Intel Xeon), summing to 39 s.", "r²SCAN relaxation (12 atoms, 320 k-points, 6 steps): 7 s on 16 vCPUs (Intel Xeon).", "r²SCAN single point with band energies (12 atoms, 392 k-points, bands at 196 k-points): 5 s on 16 vCPUs (Intel Xeon).", "r²SCAN single point with density of states (12 atoms, 196 k-points, 1,568-point k-mesh for the density of states): 6 s on 16 vCPUs (AMD EPYC).", "r²SCAN+SOC single point with density of states (12 atoms, 196 k-points, 1,568-point k-mesh for the density of states): 10 s on 16 vCPUs (AMD EPYC).", "Together these used 20 vCPU-minutes."]}}